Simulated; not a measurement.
{"formula": "Sr2SiO4", "space_group": "P2_1/c", "property": "vacancy", "of": {"defect": "O vacancy", "site": ["O", "4e", 0.2909, 0.0042, 0.5698], "charge": 0}, "method": {"name": "r²SCAN supercell, relaxed in a fixed cell", "program": "dft", "known_error": "In 25 pure metals the vacancy's energy was 0.3 eV from the measured one on average and up to 1.1 eV off, and O's in twelve oxides 0.8 eV and up to 1.9; no alloy or metallic compound was checked, and of magnetic compounds only two oxides, whose O vacancies were 0.3 and 0.9 eV too high."}, "notes": ["It is in a supercell of 112 atoms that repeats every 12.1 Å.", "In the compound the chemical potential of O is at most its element's, and wherever it is lower, the vacancy costs less by as much.", "Only the neutral defect was calculated, though in a crystal with a gap a charged one may cost less.", "An element's sites are numbered in the order in which the structure lists them.", "The remaining notes are on the crystal's structure and ground state.", "The gap in r²SCAN is typically 20 to 30% too narrow, by our tests."], "values": {"formation_energy_with_its_atom_put_in_its_element_eV": 6.06, "the_same_with_no_atom_moved_eV": 6.3, "element_as": "O₂ molecules", "change_of_net_moment_muB": 0.0}, "structure": {"cell": {"a": 5.673, "b": 7.089, "c": 11.01, "beta": 117.85}, "sites": [["Sr", "4e", 0.0296, 0.0003, 0.3026], ["Sr", "4e", 0.3135, 0.1579, 0.0767], ["Si", "4e", 0.3395, 0.7212, 0.0813], ["O", "4e", 0.155, 0.6774, 0.6412], ["O", "4e", 0.2429, 0.6816, 0.4292], ["O", "4e", 0.2909, 0.0042, 0.5698], ["O", "4e", 0.3459, 0.2308, 0.8221]], "relaxed_in": "r²SCAN", "starting_structure": "a calculated one from the Materials Project"}, "ground_state": {"method": "r²SCAN", "program": "dft", "energy_above_hull_meV_per_atom": 0, "magnetic_order": "none"}, "notes_on_the_results": {"notes": ["Of the sites that DFT relaxed, the cheapest is O3.", "Relaxing moves the nearest atom, Si, by 0.15 Å inwards.", "The crystal's gap in r²SCAN is 5.40 eV, and the vacancy leaves 2.0 electrons in it, about 2.1 eV above the valence band.", "A learned potential (PET-OMat) gave DFT its first guesses, and found no other low minimum by pushing the atoms around this vacancy. Also relaxed: O4, 0.20 eV higher (its largest move is Si's 0.17 Å and its highest filled level lies about 2.0 eV above the valence band); O1, 0.25 eV higher (its largest move is Si's 0.18 Å and its highest filled level lies about 2.1 eV above the valence band); O2, 0.32 eV higher (its largest move is Si's 0.14 Å and its highest filled level lies about 2.1 eV above the valence band)."]}, "run_times": {"this_property": ["The learned potential PET-OMat, relaxations of a supercell with a vacancy (111 atoms, 4 defect positions): 95 s on 16 vCPUs (Intel Xeon).", "r²SCAN relaxation in a fixed cell, 5 runs (4 k-points): from 1.9 min (112 atoms, 3 steps) to 6.6 min (111 atoms, 6 steps) on 16 vCPUs, summing to 17 min.", "r²SCAN single point, 13 runs (111 atoms): from 21 s (4 k-points) to 2.6 min (4 k-points, spin-polarised) on 16 vCPUs, summing to 19 min.", "r²SCAN single point, 2 runs (28 atoms): 10 s (16 k-points) and 20 s (48 k-points) on 4 vCPUs (AMD EPYC).", "Together these used 10 vCPU-hours.", "Its runs, timed or not, include those on the perfect crystal, but not any shared ones behind its element's energy."]}}